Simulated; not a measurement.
{"formula": "PtIn6Ga2O8", "space_group": "Fm-3m", "property": "orbital make-up of the electronic states", "method": {"name": "r²SCAN, with Löwdin's projections of the states", "program": "our DFT code", "known_error": "In our tests on 61 crystals, our DFT code and VASP agreed within 0.05 eV on a centre and 1 point on a share nine times in ten, but another choice of orbitals often changes a share by 10 to 60% of itself, and typically moves a centre by 0.1 eV, or by 0.3 for an early metal's d and 0.7 for a metal's p."}, "notes": ["Our DFT code projects the states on free atoms' orbitals, made orthogonal by Löwdin's method, and our own script averages over energy, so counts and shares are approximate.", "A shell's centre is the mean energy of the middle 80% of its filled states, over all its element's atoms, and its marks are the means around their 10% and 90% points. Its count includes its share of the bonds, so a formally empty shell has one too.", "What a shell has below the lowest energy that is counted, as in the 2s bands of N, O and F, is left out, so its count can be short.", "Energies are from the valence-band top, and states are counted down to −12 eV, or −17 for In 5s and Ga 4s. A shell may have gaps between its marks, so its centre is a mean and needn't be a level. Weight in a distant band can pull a mark far out, and the centre too.", "The shares of the highest filled and the lowest empty state are means over any states that are degenerate with them. Those within 0.3 eV can differ, since a flatter band nearby can outweigh that state.", "The rest of the states lies in shells that aren't named, such as most elements' outer s, or in no orbital, as between the atoms. Most metals' empty p shells aren't projected on, so their neighbours' counts and shares take in part of that weight.", "These states are calculated without spin–orbit coupling, which would split In 5p and Pt 5d.", "The remaining notes are on the crystal's structure and ground state.", "The gap of an oxide of Zn, Cd, In or tetravalent Sn in r²SCAN is often half the real one.", "With spin–orbit coupling a gap in r²SCAN is usually too narrow, so it needn't be nearer the real one than the gap without."], "structure": {"cell": {"a": 10.029}, "sites": [["Pt", "4a", 0, 0, 0], ["In", "24e", 0.2536, 0, 0], ["Ga", "8c", 0.25, 0.25, 0.25], ["O", "32f", 0.3587, 0.3587, 0.3587]], "relaxed_in": "r²SCAN", "starting_structure": "a calculated one from the Materials Project"}, "values": {"filled_shells": {"Pt 5d": {"electrons_per_atom": 8.9, "centre_eV": -2.62, "lower_mark_eV": -3.9, "upper_mark_eV": -2.1}, "In 5s": {"electrons_per_atom": 0.9, "centre_eV": -4.18, "lower_mark_eV": -6.9, "upper_mark_eV": -0.1}, "In 5p": {"electrons_per_atom": 1.1, "centre_eV": -2.99, "lower_mark_eV": -6.0, "upper_mark_eV": -0.1}, "Ga 4s": {"electrons_per_atom": 0.5, "centre_eV": -6.72, "lower_mark_eV": -7.9, "upper_mark_eV": -5.2}, "Ga 4p": {"electrons_per_atom": 0.8, "centre_eV": -4.59, "lower_mark_eV": -6.5, "upper_mark_eV": -3.0}, "O 2p": {"electrons_per_atom": 4.9, "centre_eV": -3.72, "lower_mark_eV": -6.2, "upper_mark_eV": -1.8}}, "shares_within_0.3_eV_of_the_valence_band_top_percent": {"In 5p": 37, "O 2p": 32, "In 5s": 26, "the rest": 4}, "shares_within_0.3_eV_of_the_conduction_band_bottom_percent": {"In 5p": 31, "Ga 4s": 22, "In 5s": 17, "O 2p": 5, "the rest": 25}, "shares_of_the_highest_filled_state_percent": {"In 5p": 43, "O 2p": 30, "In 5s": 24, "the rest": 4}, "shares_of_the_lowest_empty_state_percent": {"In 5p": 30, "Ga 4s": 24, "In 5s": 17, "the rest": 29}}, "ground_state": {"method": "r²SCAN", "program": "our DFT code", "energy_above_hull_meV_per_atom": 0, "magnetic_order": "none"}, "run_times": {"this_property": ["Our DFT code, r²SCAN single point with density of states (17 atoms, 5×5×5 k-mesh, 10×10×10 k-mesh for the density of states): 12 s on 16 vCPUs (AMD EPYC)."]}}